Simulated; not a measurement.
{"formula": "Rb3Ca2BiO6", "space_group": "C2/m", "property": "orbital make-up of the electronic states", "method": {"name": "r²SCAN, with Löwdin's projections of the states", "program": "our DFT code", "known_error": "In our tests on 61 crystals, our DFT code and VASP agreed within 0.05 eV on a centre and 1 point on a share nine times in ten, but another choice of orbitals often changes a share by 10 to 60% of itself, and typically moves a centre by 0.1 eV, or by 0.3 for an early metal's d and 0.7 for a metal's p."}, "notes": ["Our DFT code projects the states on free atoms' orbitals, made orthogonal by Löwdin's method, and our own script averages over energy, so counts and shares are approximate.", "A shell's centre is the mean energy of the middle 80% of its filled states, over all its element's atoms, and its marks are the means around their 10% and 90% points. Its count includes its share of the bonds, so a formally empty shell has one too.", "What a shell has below the lowest energy that is counted, as in the 2s bands of N, O and F, is left out, so its count can be short.", "Energies are from the valence-band top, and states are counted down to −12 eV, or −17 for Rb 4p and Bi 6s. A shell may have gaps between its marks, so its centre is a mean and needn't be a level. Weight in a distant band can pull a mark far out, and the centre too.", "The shares of the highest filled and the lowest empty state are means over any states that are degenerate with them. Those within 0.3 eV can differ, since a flatter band nearby can outweigh that state.", "The rest of the states lies in shells that aren't named, such as most elements' outer s, or in no orbital, as between the atoms. At the lowest empty state it is so large that the named shells are a poor description. Most metals' empty p shells aren't projected on, so their neighbours' counts and shares take in part of that weight.", "The empty d shell of Ca is projected on for the shares, and not for the counts.", "The d shell of Ca is wide enough to take in part of the neighbours' states, so its weight in the filled states can be too high.", "These states are calculated without spin–orbit coupling, which would split Bi 6p and Rb 4p.", "The remaining notes are on the crystal's structure and ground state.", "The gap in r²SCAN is typically 20 to 30% too narrow, by our tests."], "values": {"filled_shells": {"Rb 4p": {"electrons_per_atom": 6.0, "centre_eV": -9.86, "lower_mark_eV": -10.7, "upper_mark_eV": -9.4}, "Bi 6s": {"electrons_per_atom": 1.0, "centre_eV": -7.87, "lower_mark_eV": -8.2, "upper_mark_eV": -7.8}, "Bi 6p": {"electrons_per_atom": 1.2, "centre_eV": -2.96, "lower_mark_eV": -3.1, "upper_mark_eV": -2.8}, "O 2p": {"electrons_per_atom": 5.2, "centre_eV": -0.99, "lower_mark_eV": -3.0, "upper_mark_eV": -0.3}}, "shares_within_0.3_eV_of_the_valence_band_top_percent": {"O 2p": 95, "Ca 3d": 1, "the rest": 4}, "shares_within_0.3_eV_of_the_conduction_band_bottom_percent": {"O 2p": 46, "Bi 6s": 18, "Ca 3d": 4, "the rest": 32}, "shares_of_the_highest_filled_state_percent": {"O 2p": 97, "the rest": 3}, "shares_of_the_lowest_empty_state_percent": {"O 2p": 40, "Bi 6s": 16, "Ca 3d": 4, "the rest": 40}}, "structure": {"cell": {"a": 6.015, "b": 10.414, "c": 6.765, "beta": 107.23}, "sites": [["Rb", "2a", 0, 0, 0], ["Rb", "4g", 0, 0.3283, 0], ["Ca", "4h", 0, 0.1664, 0.5], ["Bi", "2d", 0, 0.5, 0.5], ["O", "4i", 0.2586, 0, 0.6822], ["O", "8j", 0.2116, 0.3486, 0.6793]], "relaxed_in": "r²SCAN", "starting_structure": "a calculated one from the Alexandria database"}, "ground_state": {"method": "r²SCAN", "program": "our DFT code", "energy_above_hull_meV_per_atom": 0, "magnetic_order": "none"}, "notes_on_the_results": {"notes": ["The highest energy at which Rb 4p holds most of the states is −9.21 eV, and the next band begins 1.25 eV above that."]}, "run_times": {"this_property": ["Our DFT code, r²SCAN single point with density of states, 2 runs (12 atoms, 100 k-points, 1,089-point k-mesh for the density of states): 33 to 39 s each on 16 vCPUs (Intel Xeon).", "Of these, the runs added for the analysis of the shells (methods run: r²SCAN) used 8.8 vCPU-minutes.", "Of these, the runs added for the analysis of the band edges (methods run: r²SCAN) used 10 vCPU-minutes.", "A calculation may also rest on runs that weren't added for it."]}}